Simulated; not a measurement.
{"formula": "Sr2CaMoO6", "space_group": "Fm-3m", "property": "dielectric response", "method": {"name": "r²SCAN perturbation theory, at 0 K", "program": "dft"}, "notes": ["The indices and the reflectance, at normal incidence, hold well below the gap and above the vibrations, and the polarisability is by Clausius and Mossotti's relation.", "Tensors have x along a and y in the plane of a and b, and a Born tensor is that of the atom at its site's listed position, with a row for each direction of the field.", "The listed frequencies are harmonic, at Γ and transverse, with each degenerate set given once, and a negative one is imaginary. Stability away from Γ wasn't calculated.", "The remaining notes are on the crystal's structure and ground state.", "A real form can lie above another if it is made at high pressure or temperature. DFT can also misrank two forms, as r²SCAN puts rutile above anatase, and hcp Co above bcc.", "The gap in r²SCAN is typically 20 to 30% too narrow, by our tests."], "structure": {"cell": {"a": 8.247}, "sites": [["Sr", "8c", 0.25, 0.25, 0.25], ["Ca", "4a", 0, 0, 0], ["Mo", "4b", 0.5, 0.5, 0.5], ["O", "24e", 0.2689, 0, 0]], "relaxed_in": "r²SCAN", "starting_structure": "a calculated one from the Materials Project"}, "values": {"static_permittivity": null, "electronic_permittivity": 4.31, "ionic_permittivity": null, "refractive_index": 2.08, "principal_refractive_indices": [2.075, 2.075, 2.075], "birefringence": 0.0, "reflectance_below_the_gap": 0.122, "electronic_polarisability_Å3_per_formula_unit": 17.6, "static_permittivity_tensor": null, "electronic_permittivity_tensor": [[4.31, 0, 0], [0, 4.31, 0], [0, 0, 4.31]], "born_charges_e": [{"site": "Sr", "mean": 2.56}, {"site": "Ca", "mean": 3.23}, {"site": "Mo", "mean": 7.36}, {"site": "O", "mean": -2.62, "tensor": [[-4.33, 0, 0], [0, -1.76, 0], [0, 0, -1.76]]}], "infrared_active_frequencies_cm-1": [-54, 238, 353, 630], "permittivity_that_each_adds": null, "other_optical_frequencies_cm-1": [-184, 57, 73, 400, 602, 858], "highest_polar_longitudinal_frequency_cm-1": 793}, "ground_state": {"method": "r²SCAN", "program": "dft", "energy_above_hull_meV_per_atom": 68, "magnetic_order": "none"}, "notes_on_the_results": {"notes": ["The static permittivity is too unsure to count as a result. A vibration at Γ is imaginary, at 184i cm⁻¹, so in r²SCAN the crystal would distort, unless zero-point motion or heat holds it. The ions' response holds only at a minimum. Moving the atoms along the vibration at 184i cm⁻¹ would lower the space group to I4/m, R-3 or C2/m, or further, depending on how its components are combined. From the electrons and the real vibrations alone, the static permittivity would be 13.2. That leaves out a polar vibration that came out imaginary or at zero, so a real crystal's value may be far higher for a field along that vibration's dipole.", "The lowest optical vibration's kinetic energy is 100% O, and the highest one's 100% O.", "The structure's symmetry forbids piezoelectricity.", "The remaining notes are on the crystal's structure and ground state.", "The crystal lies 68 meV per atom above another structure of this formula, a measured one (COD 1536764) in space group P2_1/c."], "on_the_method": {"known_error": "In our tests against measurements, in r²SCAN, electronic permittivities under 5, in transition metals' compounds, were typically 10% off (4 crystals)."}}, "run_times": {"this_property": ["r²SCAN DFPT Γ-point phonons, permittivity and Born charges with their ground state (10 atoms, 5×5×5 k-mesh, further k-points of its own for the field's response): 15 s on 16 vCPUs (AMD EPYC)."]}}